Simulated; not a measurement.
{"series": "On fluorinated monoclinic HfO₂(-111), with 18.3 F per nm², Si(CH₃)₃L hands one L to one Hf atom, and leaves with one of the surface's halogen atoms", "what_changes": "the ligand L", "about": "These values are gathered from the members' own records, and the series may have further members that aren't given here. A pair of members is compared in the methods that have both. The methods disagree on it if two put it in opposite orders, each by more than any stated margin, and it's otherwise too close to tell if one is within that margin. Signs are counted likewise. A percentage is null where the mean size is within the margin. Agreement between methods doesn't show that they're right.", "quantities": [{"quantity": "the barrier from the lowest earlier minimum on the surface to the saddle, in eV", "methods_and_checks": ["A model of a step in thermal atomic layer etching. Materials and reagents are varied systematically, so this pair needn't be a known or workable etch. A star marks what is bound to the surface. Each gas is the one written molecule, though some would condense or form dimers, as those of Al and Ga do strongly. Plane-wave PAW DFT on slabs in the DFT code, with no zero-point terms. A learned potential proposed the structures, r²SCAN+rVV10 converged them, and any other method is a single point on those. This sort missed our check against the temperatures at which chlorosilanes begin to exchange Cl for F on fluoride powders, which tests only an order. Over 14 cases, the path's highest point over the free reagent in r²SCAN+rVV10 put 16 of 22 like pairs (73%) in the measured order, where the mark was 75% and chance gives 50%. No other reagent or sort of surface was tested. Si(CH₃)₄, which doesn't react, lay above SiCl₄ on 5 of the 5 fluorides that have both values, where the mark was 5 of 6. No single step's measured barrier was found. RPBE has no dispersion term, so can put a state that dispersion binds, as it does a large adsorbed molecule, far too high. The methods' agreement is therefore also counted without it. A search with twice the effort and another seed led DFT to a highest saddle or a product over 0.1 eV lower in 8 of 28 repeated cases (by up to 1.19 eV), and to another sort of outcome in 3. On bare oxides alone, it found a lower one in 4 of 7. "], "members": [{"member": "CH₃", "note": "F* + Si(CH₃)₄ → CH₃* + SiF(CH₃)₃. Si goes to a terminal F that isn't bonded to that Hf atom. The path starts after a move of one of the surface's F, whose barrier is unknown. In r²SCAN+rVV10 this path's own products lie 0.3 eV above the saddle. It's on the prepared surface, which can rebuild to a lower form. Its own record lists a doubt.", "r²SCAN+rVV10": 1.58, "HSE06-D3(BJ)": 1.59, "rev-vdW-DF2": 1.66, "RPBE": 2.62, "ωB97M-V": 1.47}, {"member": "Cl", "note": "F* + SiCl(CH₃)₃ → Cl* + SiF(CH₃)₃. Si goes to a terminal F of the same Hf atom. In r²SCAN+rVV10 this path's own products lie 0.4 eV above the saddle. It's on the prepared surface, which can rebuild to a lower form. Its own record lists a doubt.", "r²SCAN+rVV10": 1.11, "HSE06-D3(BJ)": 1.18, "rev-vdW-DF2": 1.07, "RPBE": 1.36, "ωB97M-V": 1.08}, {"member": "NMe₂", "note": "No reliable value was found."}], "agreement": {"margin": 0.03, "all methods but RPBE": {"on_each_member's_sign": {"agree": 2, "disagree": 0}, "on_each_pair's_order": {"agree": 1, "disagree": 0}}, "all methods": {"on_each_member's_sign": {"agree": 2, "disagree": 0}, "on_each_pair's_order": {"agree": 1, "disagree": 0}}, "HSE06-D3(BJ) against r²SCAN+rVV10": {"on_each_member's_sign": {"agree": 2, "disagree": 0}, "on_each_pair's_order": {"agree": 1, "disagree": 0}, "mean_difference": 0.04, "mean_absolute_difference_as_percent_of_the_mean_size": 3.0, "mean_absolute_difference_in_changes_between_members_as_percent_of_their_mean_size": 12.8}, "rev-vdW-DF2 against r²SCAN+rVV10": {"on_each_member's_sign": {"agree": 2, "disagree": 0}, "on_each_pair's_order": {"agree": 1, "disagree": 0}, "mean_difference": 0.02, "mean_absolute_difference_as_percent_of_the_mean_size": 4.5, "mean_absolute_difference_in_changes_between_members_as_percent_of_their_mean_size": 25.5}, "ωB97M-V against r²SCAN+rVV10": {"on_each_member's_sign": {"agree": 2, "disagree": 0}, "on_each_pair's_order": {"agree": 1, "disagree": 0}, "mean_difference": -0.07, "mean_absolute_difference_as_percent_of_the_mean_size": 5.2, "mean_absolute_difference_in_changes_between_members_as_percent_of_their_mean_size": 17.0}, "RPBE against r²SCAN+rVV10": {"on_each_member's_sign": {"agree": 2, "disagree": 0}, "on_each_pair's_order": {"agree": 1, "disagree": 0}, "mean_difference": 0.645, "mean_absolute_difference_as_percent_of_the_mean_size": 48.0, "mean_absolute_difference_in_changes_between_members_as_percent_of_their_mean_size": 168.1}}}, {"quantity": "the saddle's energy from the gas, in eV", "methods_and_checks": ["A model of a step in thermal atomic layer etching. Materials and reagents are varied systematically, so this pair needn't be a known or workable etch. A star marks what is bound to the surface. Each gas is the one written molecule, though some would condense or form dimers, as those of Al and Ga do strongly. Plane-wave PAW DFT on slabs in the DFT code, with no zero-point terms. A learned potential proposed the structures, r²SCAN+rVV10 converged them, and any other method is a single point on those. This sort missed our check against the temperatures at which chlorosilanes begin to exchange Cl for F on fluoride powders, which tests only an order. Over 14 cases, the path's highest point over the free reagent in r²SCAN+rVV10 put 16 of 22 like pairs (73%) in the measured order, where the mark was 75% and chance gives 50%. No other reagent or sort of surface was tested. Si(CH₃)₄, which doesn't react, lay above SiCl₄ on 5 of the 5 fluorides that have both values, where the mark was 5 of 6. No single step's measured barrier was found. RPBE has no dispersion term, so can put a state that dispersion binds, as it does a large adsorbed molecule, far too high. The methods' agreement is therefore also counted without it. A search with twice the effort and another seed led DFT to a highest saddle or a product over 0.1 eV lower in 8 of 28 repeated cases (by up to 1.19 eV), and to another sort of outcome in 3. On bare oxides alone, it found a lower one in 4 of 7. "], "members": [{"member": "CH₃", "note": "F* + Si(CH₃)₄ → CH₃* + SiF(CH₃)₃. Si goes to a terminal F that isn't bonded to that Hf atom. The path starts after a move of one of the surface's F, whose barrier is unknown. In r²SCAN+rVV10 this path's own products lie 0.3 eV above the saddle. It's on the prepared surface, which can rebuild to a lower form. Its own record lists a doubt.", "r²SCAN+rVV10": 1.18, "HSE06-D3(BJ)": 1.1, "rev-vdW-DF2": 1.36, "RPBE": 2.92, "ωB97M-V": 1.03}, {"member": "Cl", "note": "F* + SiCl(CH₃)₃ → Cl* + SiF(CH₃)₃. Si goes to a terminal F of the same Hf atom. In r²SCAN+rVV10 this path's own products lie 0.4 eV above the saddle. It's on the prepared surface, which can rebuild to a lower form. Its own record lists a doubt.", "r²SCAN+rVV10": 0.49, "HSE06-D3(BJ)": 0.44, "rev-vdW-DF2": 0.6, "RPBE": 1.71, "ωB97M-V": 0.43}, {"member": "NMe₂", "note": "No reliable value was found."}], "agreement": {"margin": 0.03, "all methods but RPBE": {"on_each_member's_sign": {"agree": 2, "disagree": 0}, "on_each_pair's_order": {"agree": 1, "disagree": 0}}, "all methods": {"on_each_member's_sign": {"agree": 2, "disagree": 0}, "on_each_pair's_order": {"agree": 1, "disagree": 0}}, "HSE06-D3(BJ) against r²SCAN+rVV10": {"on_each_member's_sign": {"agree": 2, "disagree": 0}, "on_each_pair's_order": {"agree": 1, "disagree": 0}, "mean_difference": -0.065, "mean_absolute_difference_as_percent_of_the_mean_size": 7.8, "mean_absolute_difference_in_changes_between_members_as_percent_of_their_mean_size": 4.3}, "rev-vdW-DF2 against r²SCAN+rVV10": {"on_each_member's_sign": {"agree": 2, "disagree": 0}, "on_each_pair's_order": {"agree": 1, "disagree": 0}, "mean_difference": 0.145, "mean_absolute_difference_as_percent_of_the_mean_size": 17.4, "mean_absolute_difference_in_changes_between_members_as_percent_of_their_mean_size": 10.1}, "ωB97M-V against r²SCAN+rVV10": {"on_each_member's_sign": {"agree": 2, "disagree": 0}, "on_each_pair's_order": {"agree": 1, "disagree": 0}, "mean_difference": -0.105, "mean_absolute_difference_as_percent_of_the_mean_size": 12.6, "mean_absolute_difference_in_changes_between_members_as_percent_of_their_mean_size": 13.0}, "RPBE against r²SCAN+rVV10": {"on_each_member's_sign": {"agree": 2, "disagree": 0}, "on_each_pair's_order": {"agree": 1, "disagree": 0}, "mean_difference": 1.48, "mean_absolute_difference_as_percent_of_the_mean_size": 177.2, "mean_absolute_difference_in_changes_between_members_as_percent_of_their_mean_size": 75.4}}}, {"quantity": "the adsorption energy, in eV", "methods_and_checks": ["A model of a step in thermal atomic layer etching. Materials and reagents are varied systematically, so this pair needn't be a known or workable etch. A star marks what is bound to the surface. Each gas is the one written molecule, though some would condense or form dimers, as those of Al and Ga do strongly. Plane-wave PAW DFT on slabs in the DFT code, with no zero-point terms. A learned potential proposed the structures, r²SCAN+rVV10 converged them, and any other method is a single point on those. This sort missed our check against the temperatures at which chlorosilanes begin to exchange Cl for F on fluoride powders, which tests only an order. Over 14 cases, the path's highest point over the free reagent in r²SCAN+rVV10 put 16 of 22 like pairs (73%) in the measured order, where the mark was 75% and chance gives 50%. No other reagent or sort of surface was tested. Si(CH₃)₄, which doesn't react, lay above SiCl₄ on 5 of the 5 fluorides that have both values, where the mark was 5 of 6. No single step's measured barrier was found. RPBE has no dispersion term, so can put a state that dispersion binds, as it does a large adsorbed molecule, far too high. The methods' agreement is therefore also counted without it. A search with twice the effort and another seed led DFT to a highest saddle or a product over 0.1 eV lower in 8 of 28 repeated cases (by up to 1.19 eV), and to another sort of outcome in 3. On bare oxides alone, it found a lower one in 4 of 7. "], "members": [{"member": "CH₃", "note": "F* + Si(CH₃)₄ → CH₃* + SiF(CH₃)₃. It's on the prepared surface, which can rebuild to a lower form. Its own record lists a doubt.", "r²SCAN+rVV10": -0.41, "HSE06-D3(BJ)": -0.48, "rev-vdW-DF2": -0.3, "RPBE": 0.31, "ωB97M-V": -0.44}, {"member": "Cl", "note": "F* + SiCl(CH₃)₃ → Cl* + SiF(CH₃)₃. It's on the prepared surface, which can rebuild to a lower form. Its own record lists a doubt.", "r²SCAN+rVV10": -0.61, "HSE06-D3(BJ)": -0.74, "rev-vdW-DF2": -0.48, "RPBE": 0.35, "ωB97M-V": -0.65}, {"member": "NMe₂", "note": "F* + Si(CH₃)₃(NMe₂) → NMe₂* + SiF(CH₃)₃. NMe₂ is dimethylamide. It's on the prepared surface, which can rebuild to a lower form. Its own record lists a doubt. In the adsorbed complex, from which the barrier counts, Hf107 has moved 1.2 Å from its site and let go of O79, O89, O91 and F95, and F132 has swung aside to bridge to it. No path straight on from that complex was calculated, so the exchange may be easier there. ", "r²SCAN+rVV10": -1.39, "HSE06-D3(BJ)": -1.45, "rev-vdW-DF2": -1.29, "RPBE": -0.37, "ωB97M-V": -1.52}], "agreement": {"margin": 0.03, "all methods but RPBE": {"on_each_member's_sign": {"agree": 3, "disagree": 0}, "on_each_pair's_order": {"agree": 3, "disagree": 0}}, "all methods": {"on_each_member's_sign": {"agree": 1, "disagree": 2}, "on_each_pair's_order": {"agree": 2, "disagree": 1}}, "HSE06-D3(BJ) against r²SCAN+rVV10": {"on_each_member's_sign": {"agree": 3, "disagree": 0}, "on_each_pair's_order": {"agree": 3, "disagree": 0}, "mean_difference": -0.0867, "mean_absolute_difference_as_percent_of_the_mean_size": 10.8, "mean_absolute_difference_in_changes_between_members_as_percent_of_their_mean_size": 7.1}, "rev-vdW-DF2 against r²SCAN+rVV10": {"on_each_member's_sign": {"agree": 3, "disagree": 0}, "on_each_pair's_order": {"agree": 3, "disagree": 0}, "mean_difference": 0.113, "mean_absolute_difference_as_percent_of_the_mean_size": 14.1, "mean_absolute_difference_in_changes_between_members_as_percent_of_their_mean_size": 3.1}, "ωB97M-V against r²SCAN+rVV10": {"on_each_member's_sign": {"agree": 3, "disagree": 0}, "on_each_pair's_order": {"agree": 3, "disagree": 0}, "mean_difference": -0.0667, "mean_absolute_difference_as_percent_of_the_mean_size": 8.3, "mean_absolute_difference_in_changes_between_members_as_percent_of_their_mean_size": 10.2}, "RPBE against r²SCAN+rVV10": {"on_each_member's_sign": {"agree": 1, "disagree": 2}, "on_each_pair's_order": {"agree": 2, "disagree": 1}, "mean_difference": 0.9, "mean_absolute_difference_as_percent_of_the_mean_size": 112.0, "mean_absolute_difference_in_changes_between_members_as_percent_of_their_mean_size": 30.6}}}, {"quantity": "the reaction energy, in eV", "methods_and_checks": ["A model of a step in thermal atomic layer etching. Materials and reagents are varied systematically, so this pair needn't be a known or workable etch. A star marks what is bound to the surface. Each gas is the one written molecule, though some would condense or form dimers, as those of Al and Ga do strongly. Plane-wave PAW DFT on slabs in the DFT code, with no zero-point terms. A learned potential proposed the structures, r²SCAN+rVV10 converged them, and any other method is a single point on those. This sort missed our check against the temperatures at which chlorosilanes begin to exchange Cl for F on fluoride powders, which tests only an order. Over 14 cases, the path's highest point over the free reagent in r²SCAN+rVV10 put 16 of 22 like pairs (73%) in the measured order, where the mark was 75% and chance gives 50%. No other reagent or sort of surface was tested. Si(CH₃)₄, which doesn't react, lay above SiCl₄ on 5 of the 5 fluorides that have both values, where the mark was 5 of 6. No single step's measured barrier was found. RPBE has no dispersion term, so can put a state that dispersion binds, as it does a large adsorbed molecule, far too high. The methods' agreement is therefore also counted without it. A search with twice the effort and another seed led DFT to a highest saddle or a product over 0.1 eV lower in 8 of 28 repeated cases (by up to 1.19 eV), and to another sort of outcome in 3. On bare oxides alone, it found a lower one in 4 of 7. "], "members": [{"member": "CH₃", "note": "F* + Si(CH₃)₄ → CH₃* + SiF(CH₃)₃. It's on the prepared surface, which can rebuild to a lower form. The surface after is in the lowest form that was found with the ligand on that atom, and not the path's own. Its own record lists a doubt.", "r²SCAN+rVV10": 0.71, "rev-vdW-DF2": 0.74, "RPBE": 0.87, "HSE06-D3(BJ)": 0.65, "ωB97M-V": 0.66}, {"member": "Cl", "note": "F* + SiCl(CH₃)₃ → Cl* + SiF(CH₃)₃. It's on the prepared surface, which can rebuild to a lower form. The surface after is in the lowest form that was found with the ligand on that atom, and not the path's own. Its own record lists a doubt.", "r²SCAN+rVV10": 0.03, "rev-vdW-DF2": 0.05, "RPBE": 0.22, "HSE06-D3(BJ)": -0.02, "ωB97M-V": 0.0}, {"member": "NMe₂", "note": "F* + Si(CH₃)₃(NMe₂) → NMe₂* + SiF(CH₃)₃. NMe₂ is dimethylamide. It's on the prepared surface, which can rebuild to a lower form. The surface after is in the lowest form that was found with the ligand on that atom, and not the path's own. Its own record lists a doubt.", "r²SCAN+rVV10": -0.07, "rev-vdW-DF2": -0.07, "RPBE": 0.1, "HSE06-D3(BJ)": -0.15, "ωB97M-V": 0.01}], "agreement": {"margin": 0.03, "all methods but RPBE": {"on_each_member's_sign": {"agree": 1, "disagree": 0, "too_close_to_tell": 2}, "on_each_pair's_order": {"agree": 2, "disagree": 0, "too_close_to_tell": 1}}, "all methods": {"on_each_member's_sign": {"agree": 1, "disagree": 1, "too_close_to_tell": 1}, "on_each_pair's_order": {"agree": 2, "disagree": 0, "too_close_to_tell": 1}}, "rev-vdW-DF2 against r²SCAN+rVV10": {"on_each_member's_sign": {"agree": 2, "disagree": 0, "too_close_to_tell": 1}, "on_each_pair's_order": {"agree": 3, "disagree": 0}, "mean_difference": 0.0167, "mean_absolute_difference_as_percent_of_the_mean_size": 6.2, "mean_absolute_difference_in_changes_between_members_as_percent_of_their_mean_size": 3.8}, "HSE06-D3(BJ) against r²SCAN+rVV10": {"on_each_member's_sign": {"agree": 2, "disagree": 0, "too_close_to_tell": 1}, "on_each_pair's_order": {"agree": 3, "disagree": 0}, "mean_difference": -0.0633, "mean_absolute_difference_as_percent_of_the_mean_size": 23.5, "mean_absolute_difference_in_changes_between_members_as_percent_of_their_mean_size": 3.8}, "ωB97M-V against r²SCAN+rVV10": {"on_each_member's_sign": {"agree": 1, "disagree": 0, "too_close_to_tell": 2}, "on_each_pair's_order": {"agree": 2, "disagree": 0, "too_close_to_tell": 1}, "mean_difference": 0.0, "mean_absolute_difference_as_percent_of_the_mean_size": 19.8, "mean_absolute_difference_in_changes_between_members_as_percent_of_their_mean_size": 16.7}, "RPBE against r²SCAN+rVV10": {"on_each_member's_sign": {"agree": 1, "disagree": 1, "too_close_to_tell": 1}, "on_each_pair's_order": {"agree": 3, "disagree": 0}, "mean_difference": 0.173, "mean_absolute_difference_as_percent_of_the_mean_size": 64.2, "mean_absolute_difference_in_changes_between_members_as_percent_of_their_mean_size": 3.8}}}]}